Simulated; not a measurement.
{"formula": "TiTe2", "space_group": "P-3m1", "property": "magnetic order and moments", "units": {"net spin moment": "μB per formula unit"}, "notes": ["The measured volume is a single paper's, mostly at room temperature, and other papers' can differ from it by 1 or 2%.", "A ground state's magnetic order is among collinear orders.", "A ground state's net spin moment is of the spins alone.", "A hybrid's magnetic order is among a few collinear orders from r²SCAN's search.", "The starting structure is a measured one from the Crystallography Open Database, with 3 atoms in the primitive cell.", "A method without structure_from relaxed the crystal itself. Its time sums all of its runs on this crystal, with any search of magnetic orders. A method with structure_from starts from that ground state, whose runs its time leaves out, and so does one with relaxed_again_from, which then relaxes the crystal by its own method. Runs on elements and free atoms, which many crystals share, are mostly left out too. Machines differ, so like runs' times can differ severalfold. K-points are counted before symmetry."], "caution": "Some of these results are doubtful; see the notes after them.", "calculated": {"the local density approximation": [{"method": "LDA", "program": "our DFT code", "values": {"magnetic order": "none", "net spin moment": 0.0}, "volume_above_measured_percent": -8.1, "vCPU_hours": 0.16, "longest_run": "Our DFT code, LDA single point (6 atoms, 288 k-points, spin-polarised, light settings): 16 s on 4 vCPUs (AMD EPYC)"}], "GGAs": [{"method": "AM05", "program": "VASP 6.6.1", "values": {"magnetic order": "none", "net spin moment": 0.0}, "volume_above_measured_percent": -3.8}, {"method": "BLYP", "program": "our DFT code", "caution": "Some of these results are doubtful; see the notes after them.", "values": {"magnetic order": "none", "net spin moment": 0.0}, "volume_above_measured_percent": 116.2, "vCPU_hours": 0.22, "longest_run": "Our DFT code, BLYP relaxation, unconverged (3 atoms, 576 k-points, 30 steps): 48 s on 4 vCPUs (Intel Xeon)"}, {"method": "PBE", "program": "VASP 6.6.1", "values": {"magnetic order": "none", "net spin moment": 0.0}, "volume_above_measured_percent": 6.4}, {"method": "PBE", "program": "our DFT code", "values": {"magnetic order": "none", "net spin moment": 0.0}, "volume_above_measured_percent": 6.9, "vCPU_hours": 0.15, "longest_run": "Our DFT code, PBE relaxation (3 atoms, 576 k-points, 7 steps): 15 s on 4 vCPUs (AMD EPYC)"}, {"method": "PBEsol", "program": "our DFT code", "values": {"magnetic order": "none", "net spin moment": 0.0}, "volume_above_measured_percent": -5.1, "vCPU_hours": 0.14, "longest_run": "Our DFT code, PBEsol relaxation (3 atoms, 576 k-points, 7 steps): 13 s on 4 vCPUs (AMD EPYC)"}, {"method": "PBEsol", "program": "VASP 6.6.1", "values": {"magnetic order": "none", "net spin moment": 0.0}, "volume_above_measured_percent": -5.1}, {"method": "revPBE", "program": "our DFT code", "caution": "Some of these results are doubtful; see the notes after them.", "values": {"magnetic order": "none", "net spin moment": 0.0}, "volume_above_measured_percent": 55.7, "vCPU_hours": 0.17, "longest_run": "Our DFT code, revPBE relaxation (3 atoms, 576 k-points, 19 steps): 24 s on 4 vCPUs (Intel Xeon)"}, {"method": "RPBE", "program": "our DFT code", "caution": "Some of these results are doubtful; see the notes after them.", "values": {"magnetic order": "none", "net spin moment": 0.0}, "volume_above_measured_percent": 43.8, "vCPU_hours": 0.18, "longest_run": "Our DFT code, RPBE relaxation (3 atoms, 1,944 k-points, 5 steps): 35 s on 4 vCPUs (AMD EPYC)"}], "GGAs with dispersion forces": [{"method": "BEEF-vdW", "program": "VASP 6.6.1", "values": {"magnetic order": "none", "net spin moment": 0.0}, "volume_above_measured_percent": 6.5}, {"method": "optB86b-vdW", "program": "VASP 6.6.1", "values": {"magnetic order": "none", "net spin moment": 0.0}, "volume_above_measured_percent": -1.0}, {"method": "optB88-vdW", "program": "VASP 6.6.1", "values": {"magnetic order": "none", "net spin moment": 0.0}, "volume_above_measured_percent": 2.7}, {"method": "PBE+D3", "program": "our DFT code", "values": {"magnetic order": "none", "net spin moment": 0.0}, "volume_above_measured_percent": -5.9, "vCPU_hours": 0.17, "longest_run": "Our DFT code, PBE+D3 single point with band energies (3 atoms, 648 k-points, bands at 333 k-points): 18 s on 4 vCPUs (AMD EPYC)"}, {"method": "rev-vdW-DF2", "program": "VASP 6.6.1", "values": {"magnetic order": "none", "net spin moment": 0.0}, "volume_above_measured_percent": -0.8}, {"method": "revPBE+D3", "program": "our DFT code", "values": {"magnetic order": "none", "net spin moment": 0.0}, "volume_above_measured_percent": -9.5, "vCPU_hours": 0.13, "longest_run": "Our DFT code, revPBE+D3 single point with band energies (3 atoms, 756 k-points, bands at 375 k-points): 15 s on 4 vCPUs (AMD EPYC)"}, {"method": "rVV10", "program": "VASP 6.6.1", "values": {"magnetic order": "none", "net spin moment": 0.0}, "volume_above_measured_percent": 5.3}, {"method": "vdW-DF-cx", "program": "VASP 6.6.1", "values": {"magnetic order": "none", "net spin moment": 0.0}, "volume_above_measured_percent": -3.8}, {"method": "vdW-DF2", "program": "VASP 6.6.1", "values": {"magnetic order": "none", "net spin moment": 0.0}, "volume_above_measured_percent": 17.8}, {"method": "vdW-DF3-opt2", "program": "VASP 6.6.1", "values": {"magnetic order": "none", "net spin moment": 0.0}, "volume_above_measured_percent": -1.7}], "meta-GGAs": [{"method": "LAK", "program": "VASP 6.6.1", "values": {"magnetic order": "none", "net spin moment": 0.0}, "volume_above_measured_percent": 14.8}, {"method": "MS2", "program": "VASP 6.6.1", "values": {"magnetic order": "none", "net spin moment": 0.0}, "volume_above_measured_percent": -0.5}, {"method": "OFR2", "program": "VASP 6.6.1", "values": {"magnetic order": "none", "net spin moment": 0.0}, "volume_above_measured_percent": 0.2}, {"method": "revTPSS", "program": "VASP 6.6.1", "values": {"magnetic order": "none", "net spin moment": 0.0}, "volume_above_measured_percent": -1.5}, {"method": "r²SCAN", "program": "our DFT code", "values": {"magnetic order": "none", "net spin moment": 0.0}, "volume_above_measured_percent": 7.7, "vCPU_hours": 0.12, "longest_run": "Our DFT code, r²SCAN relaxation (3 atoms, 576 k-points, spin-polarised, 9 steps): 19 s on 4 vCPUs (AMD EPYC)"}, {"method": "r²SCAN", "program": "VASP 6.6.1", "values": {"magnetic order": "none", "net spin moment": 0.0}, "volume_above_measured_percent": 7.7}, {"method": "r²SCAN", "program": "ABINIT 10.8.3", "values": {"magnetic order": "none", "net spin moment": 0.0}, "volume_above_measured_percent": 10.5}, {"method": "r²SCAN+D3", "program": "our DFT code", "values": {"magnetic order": "none", "net spin moment": 0.0}, "volume_above_measured_percent": 1.1, "vCPU_hours": 0.19, "longest_run": "Our DFT code, r²SCAN+D3 relaxation (3 atoms, 576 k-points, spin-polarised, 6 steps): 28 s on 4 vCPUs (AMD EPYC)"}, {"method": "r²SCAN+D4", "program": "our DFT code", "values": {"magnetic order": "none", "net spin moment": 0.0}, "volume_above_measured_percent": 3.5, "vCPU_hours": 0.1, "longest_run": "Our DFT code, r²SCAN+D4 relaxation (3 atoms, 576 k-points, spin-polarised, 8 steps): 25 s on 4 vCPUs (Intel Xeon 6975P-C)"}, {"method": "r²SCAN+rVV10", "program": "our DFT code", "values": {"magnetic order": "none", "net spin moment": 0.0}, "volume_above_measured_percent": 2.1, "vCPU_hours": 0.21, "longest_run": "Our DFT code, r²SCAN+rVV10 single point with band energies (3 atoms, 648 k-points, bands at 320 k-points): 15 s on 4 vCPUs (AMD EPYC)"}, {"method": "r²SCAN-L", "program": "VASP 6.6.1", "values": {"magnetic order": "none", "net spin moment": 0.0}, "volume_above_measured_percent": 8.2}, {"method": "SCAN", "program": "VASP 6.6.1", "values": {"magnetic order": "none", "net spin moment": 0.0}, "volume_above_measured_percent": 5.2}], "hybrid functionals": [{"method": "B3LYP", "program": "our DFT code", "caution": "Some of these results are doubtful; see the notes after them.", "values": {"magnetic order": "none", "net spin moment": 0.0}, "volume_above_measured_percent": 59.4, "vCPU_hours": 3.8, "longest_run": "Our DFT code, B3LYP relaxation (3 atoms, 320 k-points, 22 steps): 8.3 min on 16 vCPUs (AMD EPYC)"}, {"method": "HSE06", "program": "our DFT code", "values": {"magnetic order": "none", "net spin moment": 0.0}, "volume_above_measured_percent": 9.0, "vCPU_hours": 2.8, "longest_run": "Our DFT code, HSE06 relaxation (3 atoms, 320 k-points, 7 steps): 4.1 min on 16 vCPUs (AMD EPYC)"}, {"method": "HSE06+D3", "program": "our DFT code", "values": {"magnetic order": "none", "net spin moment": 0.0}, "volume_above_measured_percent": -8.5, "vCPU_hours": 2.1, "longest_run": "Our DFT code, HSE06+D3 relaxation (3 atoms, 320 k-points, 7 steps): 3.0 min on 16 vCPUs (AMD EPYC)"}, {"method": "HSEsol", "program": "our DFT code", "values": {"magnetic order": "none", "net spin moment": 0.0}, "volume_above_measured_percent": -2.2, "vCPU_hours": 3.4, "longest_run": "Our DFT code, HSEsol relaxation (3 atoms, 320 k-points, 10 steps): 4.2 min on 16 vCPUs (AMD EPYC)"}, {"method": "r²SCAN0", "program": "our DFT code", "values": {"magnetic order": "none", "net spin moment": 0.0}, "volume_above_measured_percent": 8.3, "vCPU_hours": 15, "longest_run": "Our DFT code, r²SCAN0 relaxation (3 atoms, 320 k-points, spin-polarised, 6 steps): 12 min on 16 vCPUs (Intel Xeon)", "notes_on_the_results": {"notes": ["Our DFT code warns that on 450 and on 726 points the held run is probably on a saddle, so a held moment may lie lower there than is given.", "Our DFT code warns that on 450 points the run without spin is probably on a saddle, so the state without moments may lie lower there than is given."]}}, {"method": "r²SCANh", "program": "our DFT code", "values": {"magnetic order": "none", "net spin moment": 0.0}, "volume_above_measured_percent": 8.3, "vCPU_hours": 2.4, "longest_run": "Our DFT code, r²SCANh single point (3 atoms, 320 k-points, spin-polarised): 3.2 min on 16 vCPUs (Intel Xeon)"}]}, "without_a_value": [{"methods": ["linear response for U and V", "linear response for U and V in r²SCAN"], "why": "It ran, and gave no value of this that we count."}], "notes_on_the_results": {"notes_on_several_methods": [{"methods": ["BLYP", "revPBE", "RPBE", "B3LYP"], "note": "Its relaxation moved far from the starting structure, so its bonding may differ from the real crystal's."}, {"methods": ["BLYP", "revPBE", "RPBE", "B3LYP"], "note": "Its layers, chains or molecules are all but unbound in this functional, so its volume probably depends on where the relaxation stopped."}]}}